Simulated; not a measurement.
{"formula": "LaPt2Sb2", "space_group": "P2_1/m", "property": "optical response and colour of a metal", "method": {"name": "r²SCAN", "program": "dft", "known_error": "In our tests on 21 metals, its reflectance near 633 nm missed the measured one by 4 percentage points in the median, but by 19 to 28 in copper, TiN and AuAl₂, and in an earlier test by 38 in VN."}, "notes": ["The spectrum is that of independent particles, without local fields or spin–orbit coupling. The free electrons' damping isn't calculated, but taken as 0.1 eV. The transitions between bands are smeared by 0.1 eV, and their lifetimes, which would smooth peaks and dips, are left out.", "A reflectance is a flat surface's at normal incidence, and the colour is that of its mirror reflection in daylight. They and ε are means over polarisations. The film is free-standing and has that mean ε, and the sunlight is AM1.5G. The sphere is far smaller than the wavelength, and a value for a range is a mean over photon energy. The dip is the lowest clear local minimum from 390 to 750 nm, and its place is only rough.", "r²SCAN misplaces the f levels of La, so the transitions from or to them are unreliable.", "The lowest plasmon is taken as the first energy at which ε₁ rises through zero with an ε₂ under 2, or under 5 if that zero is sharp. The strongest peak of energy loss can lie far higher. Over 8 eV ε₁ often grazes zero, so the plasmon can be many eV wide, and another zero could have counted. Its energy hasn't been tested against measurement."], "caution": "The crystal's structure or ground state is in some doubt; see the notes after the results.", "values": {"unscreened_plasma_energy_of_free_electrons_eV": 3.51, "least_unscreened_plasma_energy_over_polarisations_eV": 2.63, "polarisation_of_plasmon_and_onset": "in the direction in which the crystal conducts best", "lowest_plasmon_eV": 13.33, "interband_onset_eV": null, "reflectance_percent": {"450 nm": 48, "550 nm": 48, "633 nm": 49, "650 nm": 49}, "permittivity_at_633_nm": {"ε1": 3.3, "ε2": 18}, "dip_in_reflectance": {"wavelength_nm": 740, "reflectance_percent": 45}, "interband_ε2": {"0.5 eV": 70, "0.75 eV": 51, "1 eV": 30, "1.25 eV": 19, "1.5 eV": 14, "2 eV": 17, "3 eV": 13, "5 eV": 8.3}, "colour_CIELAB": {"L*": 75, "a*": -1, "b*": 1, "C*": 1}, "sunlight_absorbed_by_an_opaque_piece_percent": 46, "daylight_through_a_10_nm_film_percent": 26, "width_of_hyperbolic_range_eV": 0.0, "absorption_of_a_small_sphere_in_water_um2_per_um3": {"400 to 700 nm": 16, "700 to 1350 nm": 7.4}, "mean_interband_ε2_from_800_to_2500_nm": 34}, "structure": {"cell": {"a": 4.781, "b": 4.685, "c": 10.278, "beta": 91.2}, "sites": [["La", "2e", 0.2355, 0.25, 0.2397], ["Pt", "2e", 0.2517, 0.25, 0.6218], ["Pt", "2e", 0.814, 0.25, 0.0066], ["Sb", "2e", 0.3038, 0.25, 0.8764], ["Sb", "2e", 0.7485, 0.25, 0.5024]], "relaxed_in": "r²SCAN", "starting_structure": "a guess, made by putting other elements into another crystal's structure, and relaxing or resizing it with learned potentials"}, "ground_state": {"method": "r²SCAN", "program": "dft", "energy_above_hull_meV_per_atom": 8, "magnetic_order": "none"}, "notes_on_the_results": {"notes": ["The free electrons' plasma energy is 3.51 eV (4.3 along b, 3.3 along a and 2.6 along c). The plasmon is given for light polarised in the direction in which the crystal conducts best. That polarisation's ε₁ first rises through zero at 1.51 eV, but with an ε₂ of 16 that is too damped to count as a plasmon. The lowest zero that is sharp, or has little loss, is the plasmon at 13.33 eV.", "Up to 8 eV, the mean ε₂ of the transitions between bands has a local peak of 17 at 2.0 eV. For light polarised in the direction in which the crystal conducts best, the ε₂ of the transitions between bands is already over 1 at 0.3 eV, the lowest energy that is looked at, so no onset is given. A clear window, in which it stays under 1 just above the plasmon, is looked for only where the plasmon lies under 5 eV.", "At 633 nm, depending on the polarisation, the reflectance runs from 43 to 53%, a contrast of 9 points by the unrounded values.", "Between 0.5 and 5 eV, a small sphere of it in water absorbs with its most prominent peak at 1.46 eV, where its cross-section for each volume is 11 μm² per μm³ and ε is 0.80 + 11i for the polarisation that absorbs most. By 5 eV that cross-section has risen further, to 52. The sphere's plasmon needs ε₁ near −3.5 and a small ε₂.", "From 2.38 eV to 4.58 eV, ε₁ is negative for one polarisation and positive for another, and that is the widest of several such stretches. But to count as hyperbolic it has to be larger in size than ε₂ in both, and no such range is 0.05 eV wide. Within that stretch it comes nearest at 3.24 eV, where ε is −1.6 + 12i nearly perpendicular to the bc plane and 1.9 + 12i at 5° from c.", "The remaining notes are on the crystal's structure and ground state.", "Learned potentials relaxed some other structures of this formula and put them higher, and DFT didn't calculate them, so one may still be lower."]}, "run_times": {"this_property": ["r²SCAN single point with independent-particle optics (10 atoms, 288 k-points, 144-point k-mesh for the optics, 187 bands, k·p interpolation between the k-points): 69 s on 16 vCPUs (AMD EPYC)."]}}